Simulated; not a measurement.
{"formula": "MnPt2O6", "space_group": "P-31m", "property": "infrared spectrum", "method": {"name": "r²SCAN, from the harmonic vibrations at Γ and the Born charges, with those charges from Berry phases, and with the electronic permittivity in HSE06", "program": "dft", "known_error": "In our tests of r²SCAN on 200 measured infrared and Raman lines of 41 crystals, half of the frequencies were within 1.6% and nine in ten within 7%, soft ones worst, but no intensity was compared with a measurement; none of those tests was on a magnet."}, "notes": ["In our tests HSE06's electronic permittivity was 5% below the measured one in MnO, and 7 to 25% below PBEsol+U's in four oxides.", "By symmetry, the optical modes are 2A1g + 4Eg, seen in Raman spectra alone; 3A2u + 4Eu, seen in infrared spectra alone; and A1u + 2A2g, seen in neither.", "Only a few kinds of bond are examined in naming a mode's motion, so it may also stretch others.", "The magnetic order has less symmetry than the atoms, and the modes are averaged over its domains, so any splitting that it causes is left out.", "The lines are at their harmonic, transverse frequencies. Stability away from Γ wasn't calculated. Intensities are areas, averaged over directions and for a mole of the formula as it's written. A relative one has the largest as 100, and is null where symmetry forbids the line. Brackets give the direction of the field that is absorbed. Only the main shares of the kinetic energy are given.", "The values leave out spin–orbit coupling.", "The remaining notes are on the crystal's structure and ground state.", "r²SCAN can choose the wrong magnetic order, or give one to a crystal that really has none."], "caution": "The crystal's structure or ground state is in some doubt; see the notes after the results.", "structure": {"cell": {"a": 5.068, "c": 4.08}, "sites": [["Mn", "1a", 0, 0, 0], ["Pt", "2d", "1/3", "2/3", 0.5], ["O", "6k", 0.3317, 0, 0.24]], "relaxed_in": "r²SCAN", "starting_structure": "a calculated one from the Alexandria database"}, "values": {"infrared_active_lines": 7, "strongest_line_cm-1": 581, "its_intensity_km_per_mol": 4724, "total_intensity_km_per_mol": 9468, "highest_polar_longitudinal_frequency_cm-1": 685, "lines": [{"frequency_cm-1": 144, "symmetry": "A2g", "relative_intensity": null, "raman_active": false, "kinetic_energy": "Pt 93%"}, {"frequency_cm-1": 239, "symmetry": "A2u (∥ c)", "relative_intensity": 10, "raman_active": false, "kinetic_energy": "O 91%"}, {"frequency_cm-1": 249, "symmetry": "A2u (∥ c)", "relative_intensity": 24, "raman_active": false, "kinetic_energy": "Mn 87%"}, {"frequency_cm-1": 251, "symmetry": "Eg", "relative_intensity": null, "raman_active": true, "kinetic_energy": "Pt 91%"}, {"frequency_cm-1": 298, "symmetry": "Eu (⊥ c)", "relative_intensity": 3, "raman_active": false, "kinetic_energy": "Mn 62%, O 20%, Pt 17%"}, {"frequency_cm-1": 314, "symmetry": "Eu (⊥ c)", "relative_intensity": 5, "raman_active": false, "kinetic_energy": "O 77%, Mn 23%"}, {"frequency_cm-1": 356, "symmetry": "Eg", "relative_intensity": null, "raman_active": true, "kinetic_energy": "O 96%"}, {"frequency_cm-1": 441, "symmetry": "A1g", "relative_intensity": null, "raman_active": true, "kinetic_energy": "O 100%"}, {"frequency_cm-1": 499, "symmetry": "A2u (∥ c)", "relative_intensity": 58, "raman_active": false, "kinetic_energy": "O 83%, Pt 17%", "motion": "stretches Pt–O"}, {"frequency_cm-1": 536, "symmetry": "A2g", "relative_intensity": null, "raman_active": false, "kinetic_energy": "O 93%", "motion": "stretches Pt–O"}, {"frequency_cm-1": 551, "symmetry": "Eg", "relative_intensity": null, "raman_active": true, "kinetic_energy": "O 95%", "motion": "stretches Pt–O"}, {"frequency_cm-1": 581, "symmetry": "Eu (⊥ c)", "relative_intensity": 100, "raman_active": false, "kinetic_energy": "O 87%", "motion": "stretches Pt–O"}, {"frequency_cm-1": 635, "symmetry": "Eg", "relative_intensity": null, "raman_active": true, "kinetic_energy": "O 100%", "motion": "stretches Pt–O"}, {"frequency_cm-1": 654, "symmetry": "Eu (⊥ c)", "relative_intensity": 0, "raman_active": false, "kinetic_energy": "O 98%", "motion": "stretches Pt–O"}, {"frequency_cm-1": 657, "symmetry": "A1u", "relative_intensity": null, "raman_active": false, "kinetic_energy": "O 100%", "motion": "stretches Pt–O"}, {"frequency_cm-1": 671, "symmetry": "A1g", "relative_intensity": null, "raman_active": true, "kinetic_energy": "O 100%", "motion": "stretches Pt–O and Mn–O"}]}, "ground_state": {"method": "r²SCAN", "program": "dft", "energy_above_hull_meV_per_atom": 150, "magnetic_order": "antiferromagnetic"}, "notes_on_the_results": {"notes": ["The Born charges, as means over directions and each element's atoms, are 5.95 for Mn, 3.34 for Pt and −2.10 for O. A line's dipole needn't follow from the mean Born charges, since their principal values run from 5.12 to 7.59 for Mn and from −3.88 to −0.36 for O.", "The remaining notes are on the crystal's structure and ground state.", "A non-collinear magnetic order, of which none was calculated, is likely to be lower.", "Without a U, the gap in r²SCAN of a compound with moments on an open d shell can be several times too narrow."]}, "run_times": {"this_property": ["r²SCAN finite-difference Γ-point phonons with their ground state (18 atoms, 245 k-points, spin-polarised): 9.2 min on 16 vCPUs (AMD EPYC).", "r²SCAN single point with Berry-phase polarisation, 16 runs (18 atoms, 288 k-points, spin-polarised): 18 to 95 s each on 16 vCPUs, summing to 12 min.", "HSE06 single point (18 atoms, 45 k-points, spin-polarised): 47 s on 16 vCPUs (Intel Xeon).", "HSE06 DFPT permittivity and Born charges with their ground state (18 atoms, 45 k-points, further k-points of its own for the field's response, spin-polarised): 6.9 min on 32 vCPUs (AMD EPYC).", "Together these used 9.6 vCPU-hours."]}}